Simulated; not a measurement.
{"formula": "BaHgGa2Br8", "space_group": "R-3", "property": "relaxed structure and formation energy", "method": {"name": "r²SCAN+rVV10", "program": "our DFT code"}, "notes": ["The values with spin–orbit coupling rest on a further run, with no atom moved. All the others leave it out. In our tests on six compounds, our DFT code and VASP differed by 0.01 eV per atom on average in the coupling's effect on the formation energy.", "The hull is built from a list of measured and predicted phases of these elements, in the same method. Most of those were relaxed by a learned potential and then loosely by DFT, which in a few left the potential's cell as it was.", "A label such as Br1 counts that element's sites, in the structure's order.", "Our list of phases has no other structure of this formula, so none was compared.", "The gap of a halide in r²SCAN+rVV10 is typically 25 to 35% too narrow, by our tests."], "caution": "Some of these results are doubtful; see the notes after them.", "structure": {"cell": {"a": 6.985, "c": 29.263}, "sites": [["Ba", "3a", 0, 0, 0], ["Hg", "3b", 0, 0, 0.5], ["Ga", "6c", 0, 0, 0.2399], ["Br", "6c", 0, 0, 0.1623], ["Br", "18f", -0.0026, 0.3836, 0.9377]], "relaxed_in": "r²SCAN+rVV10", "before_relaxation": {"source": "a calculated one from the Alexandria database", "space_group": "R-3", "cell": {"a": 7.175, "c": 36.51}, "sites": [["Ba", "3a", 0, 0, 0], ["Hg", "3b", 0, 0, 0.5], ["Ga", "6c", 0, 0, 0.2567], ["Br", "6c", 0, 0, 0.194], ["Br", "18f", 0.0045, 0.3779, 0.9478]]}}, "values": {"formation_energy_eV_per_atom": -1.197, "energy_above_hull_meV_per_atom": 75, "cohesive_energy_eV_per_atom": 2.94, "band_gap_eV": 2.47, "gap_is_direct": false, "least_direct_gap_eV": 2.57, "density_g_per_cm3": 4.5, "volume_Å3_per_atom": 34.35, "magnetic_order": "none", "formation_energy_with_spin_orbit_eV_per_atom": -1.187, "band_gap_with_spin_orbit_eV": 2.48, "least_direct_gap_with_spin_orbit_eV": 2.58, "dimensions_of_bonding": 3, "is_polar": false, "nearest_neighbours_Å": {"Ga–Br": 2.27, "Ba–Br": 3.25, "Hg–Br": 3.74}, "neighbours": {"Ba": "6 Br at 3.25 Å [BaBr₆ octahedron]", "Hg": "12 Br (6 at 3.74 and 6 at 4.03 Å) [HgBr₁₂ cuboctahedron]", "Ga": "4 Br (1 at 2.27 and 3 at 2.37 Å) [GaBr₄ tetrahedron, angles 106 to 113°]", "Br1": "1 Ga at 2.27 Å and 3 Hg at 4.03 Å", "Br2": "1 Ga at 2.37 Å, 1 Ba at 3.25 Å and 1 Hg at 3.74 Å"}, "lowest_mixture_of_other_formulas": [{"formula": "BaGa2Br8", "space_group": "P2/c", "share_of_atoms": 0.917, "formation_energy_eV_per_atom": -1.388, "structure_is_by_analogy": true}, {"formula": "Hg", "share_of_atoms": 0.083}], "energy_above_that_mixture_meV_per_atom": 75}, "notes_on_the_results": {"notes": ["DFT reaches this structure both by itself and after a learned potential has taken the relaxation's first steps. No distortion of lower symmetry was looked for, except any that an order of spins or orbitals brings, so the crystal may be unstable against one.", "The crystal's relaxation moved far from the starting structure.", "Through its 6 Br, Ba shares corners with 6 Hg and 6 Ga. Through its 12 Br, Hg shares edges with 6 Hg and 6 Ga, and corners with 6 Ba. Through its 4 Br, Ga shares edges with 3 Hg, and corners with 3 Ba.", "The crystal's strongest bonds, judged by their lengths, formed layers before its relaxation, and now form a three-dimensional network. A bond that joins them, Hg–Br, has shortened from 4.76 to 3.74 Å.", "The formation energy is relative to bcc Ba, solid Hg, α-Ga and solid Br₂.", "No moments survive from a start with parallel spins.", "The band gap is indirect, from the zone-boundary point k = (0.5, 0, 0.5) to Γ. The least direct gap lies at the zone-boundary point k = (0, 0.5, 1). Here k is in the reciprocal axes of the conventional cell."], "on_the_method": {"known_error": "On compounds with a large volume per atom in our tests, it missed measured formation enthalpies by 0.06 eV per atom and volumes by 1.7% on average. Its competing phases and elements may have used any of our builds. Put on one zero, their energies agreed within 0.13 meV per atom in nine of ten, but about one magnetic run in fifty ended in another state."}}, "run_times": {"relaxation_and_ground_state": ["The learned potential PET-MAD, first guess at the structure, which DFT may not use (12 atoms): 14 s on 4 vCPUs (AMD EPYC).", "Our DFT code, r²SCAN+rVV10 single point, 3 runs (12 atoms, 25 k-points): from 11 s to 27 s (spin-polarised) on 4 vCPUs (Intel Xeon), summing to 57 s.", "Our DFT code, r²SCAN+rVV10 relaxation, 5 runs (12 atoms): from 6 s (25 k-points, 2 steps) to 16 s (25 k-points, 4 steps) on 16 vCPUs (Intel Xeon), summing to 59 s.", "Our DFT code, r²SCAN+rVV10 single point with band energies, 2 runs (12 atoms, 25 k-points): 7 s (bands at 51 k-points) and 16 s (bands at 47 k-points) on 16 vCPUs (Intel Xeon).", "Our DFT code, r²SCAN+rVV10+SOC single point with band energies (12 atoms, 25 k-points, bands at 6 k-points): 5 s on 16 vCPUs (AMD EPYC).", "Together these used 28 vCPU-minutes."]}}